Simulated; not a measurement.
{"title": "On bare amorphous Al₂O₃, NbF₅ converts the oxide: one Al atom leaves with F ligands, and the rest of the reagent stays", "sort": "conversion", "process": "A model of a step in thermal atomic layer etching. Materials and reagents are varied systematically, so this pair needn't be a known or workable etch.", "surface": "bare amorphous Al₂O₃. The reacting atom is one of the top Al atoms, chosen for its low coordination. It starts with 3 O as neighbours.", "notation": "Each energy is that of its equation's right side less the left, so it's negative where energy is released. What isn't in square brackets is a gas.", "series": [{"series": "On oxides, NbF₅ converts the oxide: a metal atom leaves with F ligands, and the rest of the reagent stays", "what_changes": "the surface", "here": "bare amorphous Al₂O₃"}, {"series": "On bare amorphous Al₂O₃, a reagent converts the oxide: one Al atom leaves with F ligands, and the rest of the reagent stays", "what_changes": "the reagent", "here": "NbF₅"}], "method": {"slab": "The slab was cut from a glass that the learned potential PET-MAD-S 1.6 quenched from the melt, and that r²SCAN+rVV10 relaxed to zero stress. Its lower part is held, and carries three split water molecules. That potential placed the water, and annealed the slab, and r²SCAN+rVV10 then chose among several forms. For this record DFT relaxed all but the 52 held atoms of the slab's 99 (Al₃₆H₆O₅₇), in a periodic cell of 10.36 by 10.70 Å at 90° (1.11 nm²) that is 30 Å high.", "dft": "Plane-wave PAW DFT in our DFT code, with a cutoff of 570 eV (around which the plane waves fade out), the Γ point alone, Gaussian smearing of 0.02 eV and a dipole correction. Each gas is one molecule in a box, at the same cutoff. Structures were converged on r²SCAN+rVV10's own forces, to 0.03 eV/Å unless a doubt says otherwise, by our optimiser, in which a learned potential only chooses the next point. Each energy is then a single point with a search for lower electronic states, magnetic ones included. The values in HSE06-D3(BJ), rev-vdW-DF2, RPBE and ωB97M-V are such single points on r²SCAN+rVV10's structures, and not those methods' own minima or saddles. RPBE has no dispersion term, so can put a state that dispersion binds, as it does a large adsorbed molecule, far too high.", "search": "Each changed surface was searched with the potential PET-MAD-S 1.6, learned from r²SCAN without spin, with D3(BJ) added, in 432 relaxations from random starts, short hot dynamics, ligands placed anew and hops of anions. Only forms in which every ligand is whole and bonded to some metal atom or the new centre, and no other metal atom has moved by over 1.6 Å, were counted. Those counts include a deeper search, from new starts and with more moves of anions, for the surface with 1 Nb in place of its Al atom, and 2 F adsorbed. Molecules' shapes and spins were searched with the learned potential OrbMol-v2. DFT relaxed the lowest one or few of each, and its own lowest is given. A lower form may exist."}, "known_errors": ["This sort of step hasn't been checked against measurements on surfaces.", "A search with twice the effort and another seed led DFT to a form of one of the changed surfaces over 0.1 eV lower in 11 of 46 repeated cases (by up to 1.33 eV). Those repeats were made without any deeper search. On halides, slabs with 1.5 to 2.1 times the atoms changed 12 cases' energies by 0.076 eV on average (2.1% of their mean size), and by at most 0.22. VASP, on the same structures and where it found the same total moments, changed 26 cases' energies by 0.035 eV on average (1.3% of their mean size), and by at most 0.18. A finer k-mesh changed 24 cases' energies by 0.007 eV on average (0.2% of their mean size), and by at most 0.08.", "With two or more ligands on the atom, one search alone can miss a far lower form. ", "Molecules and crystals passed our check of the changes between like cases, against measured or tabulated enthalpies, which include the vibrations that these energies lack. r²SCAN+rVV10's mean errors, with their shares of the enthalpies' mean size, were 0.17 eV (5%) for 19 sublimations of halides, 0.10 eV (9%) for 13 gaseous dimers and adducts, 0.31 eV (33%) for 9 gas reactions that each exchange two to four F for Cl (half of it from InF₃ alone) and 0.33 eV (35%) for 4 reactions that form gaseous acetylacetonates. In the first two groups its values mostly lie above the enthalpies. On r²SCAN+rVV10's structures the four shares were 4, 8, 50 and 52% in HSE06-D3(BJ); 11, 10, 39 and 46% in rev-vdW-DF2; 43, 42, 41 and 53% in RPBE; 4, 5, 35 and 24% in ωB97M-V.", "Energies are electronic ones, extrapolated to no smearing, with no zero-point, thermal or entropy terms and no spin–orbit coupling. They hold for this slab and coverage, and the slab's size wasn't varied for this case.", "These are differences between minima. No barrier was calculated, nor any decomposition of the ligands, and each gas is the one written molecule, though some would condense or form larger ones.", "A conversion counts from the free reagent and the bare surface, so it includes the binding of all that stays. The merely adsorbed reagent may lie far lower, so a negative value doesn't show that the oxide is etched."], "doubts": ["This is one patch of 1.1 nm² of one glass, whose sites differ from each other and from other patches'."], "values": [{"quantity": "energy of the conversion", "definition": "[the starting surface] + NbF₅ → [the surface with 1 Nb in place of its Al atom, and 2 F adsorbed] + AlF₃", "eV": {"r²SCAN+rVV10": -1.55, "HSE06-D3(BJ)": -1.68, "rev-vdW-DF2": -1.52, "RPBE": -1.34, "ωB97M-V": -1.6}, "agreement": "The 4 methods with dispersion agree on the sign, and span 0.16 eV, or 10% of r²SCAN+rVV10's value. RPBE, without dispersion, has the same sign as r²SCAN+rVV10."}], "states": {"about": "All of these are r²SCAN+rVV10's, unless a key names another method. An atom's number is its place in the cell, and a bonded neighbour is any atom within about 1.3 times the sum of the covalent radii. A slab's gap and edges are those of the whole thin slab at its k-points, surface states and underside included, so they aren't the material's own. Where a molecule has no bound empty level, its LUMO is a state of its box. The dipole is the whole cell's, and is positive where its positive end is on top. Numbers differ from state to state. Positions are those of the reacting atom, its ligands and their bonded neighbours, or of the atoms around a vacancy, with the vacuum along +z.", "each": [{"state": "the starting surface", "formula": "Al₃₆H₆O₅₇", "bonded_neighbours_Å": {"Al88": "O71 1.67, O82 1.67, O61 1.76"}, "bonds_that_tie_it_to_the_surface_Å": {"Al88": [1.67, 1.67, 1.76]}, "bader_charges_e": {"Al88": 2.54}, "gap_eV": {"r²SCAN+rVV10": 4.33, "HSE06-D3(BJ)": 5.39}, "band_edges_from_the_vacuum_eV": {"r²SCAN+rVV10": {"highest_filled": -7.2, "lowest_empty": -2.87}, "HSE06-D3(BJ)": {"highest_filled": -8.03, "lowest_empty": -2.64}}, "dipole_e_Å": -0.65, "positions_Å": "O61 0.70 5.59 14.79; O71 -1.60 6.80 16.09; O82 1.18 8.15 15.52; Al88 -0.02 6.99 15.59"}, {"state": "NbF₅", "formula": "NbF₅", "bonded_neighbours_Å": {"Nb1": "F4 1.84, F6 1.84, F5 1.84, F3 1.87, F2 1.87"}, "bader_charges_e": {"Nb1": 3.08, "F6": -0.6}}, {"state": "the surface with 1 Nb in place of its Al atom, and 2 F adsorbed", "formula": "Al₃₅NbH₆O₅₇F₂", "other_starts_relaxed_by_dft_lie_higher_by_eV": [0.18, 0.27, 0.37], "bonded_neighbours_Å": {"Nb99": "O71 1.78, O82 1.83, O61 1.90, F101 1.86"}, "bonds_that_tie_it_to_the_surface_Å": {"Nb99": [1.78, 1.83, 1.9]}, "ligands'_bonds_to_metal_atoms_Å": ["F: F100–Al62 2.23, F100–Al75 1.74", "F: F101–Nb99 1.86"], "bader_charges_e": {"Nb99": 2.81, "F100": -0.9, "F101": -0.64, "sum over the ligands": -1.54}, "gap_eV": {"r²SCAN+rVV10": 3.39, "HSE06-D3(BJ)": 4.59}, "band_edges_from_the_vacuum_eV": {"r²SCAN+rVV10": {"highest_filled": -7.07, "lowest_empty": -3.68}, "HSE06-D3(BJ)": {"highest_filled": -7.91, "lowest_empty": -3.32}}, "dipole_e_Å": -0.5, "positions_Å": "O61 0.74 5.56 14.73; Al62 -4.42 3.14 14.07; O71 -1.62 6.96 16.06; Al75 -1.72 2.66 14.99; O82 1.21 8.02 15.73; Nb99 0.12 6.62 16.19; F100 -3.23 2.31 15.76; F101 0.58 6.01 17.88"}, {"state": "AlF₃", "formula": "AlF₃", "bonded_neighbours_Å": {"Al1": "F4 1.63, F3 1.63, F2 1.63"}, "bader_charges_e": {"Al1": 2.6, "F2": -0.87, "F3": -0.87, "F4": -0.87}, "homo_lumo_gap_eV": {"r²SCAN+rVV10": 8.18, "HSE06-D3(BJ)": 9.33}, "positions_Å": "Al1 8.02 8.16 7.73; F2 8.25 8.48 9.31; F3 8.06 6.62 7.20; F4 7.74 9.38 6.69"}]}, "run_times": ["r²SCAN+rVV10 relaxation in our DFT code, with the learned potential PET-MAD choosing the steps, 5 runs (99 to 101 atoms): 36 to 86 s each on 16 vCPUs (AMD EPYC, Intel Xeon).", "r²SCAN+rVV10 single point in our DFT code, with a search for lower electronic states, 5 runs (99 to 101 atoms): 62 to 280 s each on 16 vCPUs (AMD EPYC, Intel Xeon).", "search for low forms with the learned potential PET-MAD and D3(BJ), 4 runs (101 atoms): 1,485 to 3,011 s each on 16 vCPUs (AMD EPYC, Intel Xeon).", "search for low forms with the learned potential PET-MAD and D3(BJ), 2 runs (99 atoms): 2,168 to 2,262 s each on 32 vCPUs (AMD EPYC).", "rev-vdW-DF2 single point in our DFT code, with a search for lower electronic states, 2 runs (99 to 101 atoms): 41 to 55 s each on 16 vCPUs (AMD EPYC, Intel Xeon).", "RPBE single point in our DFT code, with a search for lower electronic states, 2 runs (99 to 101 atoms): 22 to 36 s each on 16 vCPUs (AMD EPYC).", "HSE06-D3(BJ) single point in our DFT code, with a search for lower electronic states (99 atoms): 18 s on one H200.", "ωB97M-V single point in our DFT code, with a search for lower electronic states (99 atoms): 24 s on one H200.", "search for a molecule's low forms with the learned potential OrbMol-v2, 2 runs (4 to 6 atoms): 16 to 21 s each on 8 vCPUs (AMD EPYC).", "r²SCAN+rVV10 relaxation of a molecule in our DFT code, with the learned potential OrbMol-v2 choosing the steps, 2 runs (4 to 6 atoms): 13 to 16 s each on 16 vCPUs (AMD EPYC).", "r²SCAN+rVV10 single point of a molecule in our DFT code, with a search for lower electronic states, 2 runs (4 to 6 atoms): 29 to 39 s each on 8 vCPUs (AMD EPYC).", "rev-vdW-DF2 single point of a molecule in our DFT code, with a search for lower electronic states, 2 runs (4 to 6 atoms): 18 to 20 s each on 8 vCPUs (AMD EPYC).", "RPBE single point of a molecule in our DFT code, with a search for lower electronic states, 2 runs (4 to 6 atoms): 10 to 11 s each on 8 vCPUs (AMD EPYC).", "HSE06-D3(BJ) single point of a molecule in our DFT code, with a search for lower electronic states (6 atoms): 12 s on one H200.", "ωB97M-V single point of a molecule in our DFT code, with a search for lower electronic states (6 atoms): 12 s on one H200.", "HSE06-D3(BJ) single point in our DFT code, with a search for lower electronic states (101 atoms): 446 s on 16 vCPUs (Intel Xeon).", "ωB97M-V single point in our DFT code, with a search for lower electronic states (101 atoms): 903 s on 16 vCPUs (Intel Xeon).", "HSE06-D3(BJ) single point of a molecule in our DFT code, with a search for lower electronic states (4 atoms): 20 s on 8 vCPUs (AMD EPYC).", "ωB97M-V single point of a molecule in our DFT code, with a search for lower electronic states (4 atoms): 63 s on 8 vCPUs (AMD EPYC)."]}